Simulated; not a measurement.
{"formula": "SrMgGe", "space_group": "Pnma", "property": "dielectric response", "method": {"name": "r²SCAN perturbation theory, at 0 K", "program": "dft", "known_error": "In our tests against measurements, in r²SCAN, electronic permittivities of main-group and closed-shell compounds were typically 4% too high (65 crystals), and static ones from 20 to 40 were 16% off (20, mostly measured at room temperature)."}, "notes": ["In our tests on crystals that have gaps under 1.5 eV and no Pb or Bi, the electronic permittivity was up to 40% off.", "The indices and the reflectance, at normal incidence, hold well below the gap and above the vibrations, and the polarisability is by Clausius and Mossotti's relation. A single permittivity is a mean over directions, and the single index and the reflectance follow from the mean electronic permittivity. The principal indices are listed lowest first, and the birefringence is their spread.", "Tensors have x along a and y in the plane of a and b, and a Born tensor is that of the atom at its site's listed position, with a row for each direction of the field.", "The listed frequencies are harmonic, at Γ and transverse, with each degenerate set given once. Stability away from Γ wasn't calculated.", "The remaining notes are on the crystal's structure and ground state.", "A real form can lie above another if it is made at high pressure or temperature. DFT can also misrank two forms, as r²SCAN puts rutile above anatase, and hcp Co above bcc."], "caution": "Some of these results are doubtful; see the notes after them.", "structure": {"cell": {"a": 7.842, "b": 4.605, "c": 8.567}, "sites": [["Sr", "4c", 0.0151, 0.25, 0.1834], ["Mg", "4c", 0.1413, 0.25, 0.5629], ["Ge", "4c", 0.2803, 0.25, 0.8914]], "relaxed_in": "r²SCAN", "starting_structure": "a calculated one from the Materials Project"}, "values": {"static_permittivity": 28.0, "electronic_permittivity": 16.1, "ionic_permittivity": 11.9, "refractive_index": 4.01, "principal_refractive_indices": [3.821, 4.061, 4.149], "birefringence": 0.329, "reflectance_below_the_gap": 0.361, "electronic_polarisability_Å3_per_formula_unit": 15.4, "static_permittivity_tensor": [[26.1, 0, 0], [0, 25.6, 0], [0, 0, 32.3]], "electronic_permittivity_tensor": [[14.6, 0, 0], [0, 16.5, 0], [0, 0, 17.2]], "born_charges_e": [{"site": "Sr", "mean": 2.28, "tensor": [[2.27, 0, -0.04], [0, 2.28, 0], [0.32, 0, 2.3]]}, {"site": "Mg", "mean": 1.57, "tensor": [[1.45, 0, 0.46], [0, 1.59, 0], [0.15, 0, 1.68]]}, {"site": "Ge", "mean": -3.86, "tensor": [[-3.71, 0, 0.04], [0, -3.87, 0], [-0.37, 0, -3.98]]}], "infrared_active_frequencies_cm-1": [86, 93, 120, 120, 126, 131, 143, 176, 207, 234, 252, 252], "permittivity_that_each_adds": [0.21, 1.4, 2.94, 1.92, 2.27, 0.76, 0.14, 0.9, 0.35, 0.77, 0.2, 0.04], "other_optical_frequencies_cm-1": [81, 92, 92, 97, 99, 105, 112, 114, 121, 123, 125, 129, 138, 149, 206, 207, 222, 226, 238, 238, 245], "highest_polar_longitudinal_frequency_cm-1": 258}, "ground_state": {"method": "r²SCAN", "program": "dft", "energy_above_hull_meV_per_atom": 11, "magnetic_order": "none"}, "notes_on_the_results": {"notes": ["The k-mesh may be coarse for the vibrations. It wasn't refined further, since a small error in their forces would change the static permittivity by under 4%.", "The least direct gap is only 0.32 eV in r²SCAN, whose gaps are usually too narrow, so the electronic permittivity and the figures that follow from it may be too large. In our tests r²SCAN's ε∞ was 7% above measurement in GaAs, but 29% in Cu₂O, whose band edge has d states.", "Of the 11.9 that the ions add to the mean permittivity, 2.94 comes from the vibration at 120 cm⁻¹ (kinetic energy 54% Sr and 43% Ge), 2.27 from that at 126 cm⁻¹ (51% Sr and 45% Ge) and 1.92 from that at 120 cm⁻¹ (67% Ge and 30% Sr). The lowest vibration that adds 0.1 or more is at 86 cm⁻¹ (89% Sr and 10% Mg), and adds 0.21. The polar vibrations' mean frequency, weighted by what each adds and taken over inverse squares, is 124 cm⁻¹.", "The lowest optical vibration's kinetic energy is 58% Sr and 39% Ge, and the highest one's 86% Mg.", "The structure's symmetry forbids piezoelectricity.", "The remaining notes are on the crystal's structure and ground state.", "The crystal lies 11 meV per atom above another structure of this formula, one built by analogy with a form of BaMgGe, in space group P4/nmm.", "In r²SCAN, a gap as narrow as this crystal's is often half the real one, or less."]}, "run_times": {"this_property": ["r²SCAN DFPT Γ-point phonons, permittivity and Born charges with their ground state (12 atoms, 128 k-points, 686-point k-mesh for the density and further k-points of its own for the field's response): 2.7 min on 16 vCPUs (AMD EPYC)."]}}